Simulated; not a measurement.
{"material": "amorphous Si₃N₄ on monolayer MoS₂", "family": "amorphous insulators on monolayer channels", "design": {"channel": "MoS2", "host": "Si", "guest": null, "share": 0.3, "nitrogen": 1}, "what": "one periodic stack of amorphous Si₃N₄ and monolayer MoS₂, with two interfaces", "formula": "Mo12H8N88S24Si64", "method": "A stack is periodic, with one perfect trigonal prismatic sheet of 12 formula units between the two faces of a film of the insulator. The film was melted and quenched alone by the learned potential PET-MAD, with every mass set to 25 u, and four hydrogens on each face, which extra anions balance (two H₂O in an oxide). Restraints kept it within 21 Å, the anions apart, and each hydrogen on an anion near its face. That potential, with D3's dispersion, laid the sheet on the film and set the stack's height. Then r²SCAN+rVV10 relaxed its atoms for up to about eight steps at Γ, and r²SCAN at one other k-point lined up the sheet and the film's middle by the potentials at their atoms. The insulator's edges are medians over 4 cells of the glass alone, which PET-MAD quenched and r²SCAN relaxed. They are from PBE0 with 1/ε∞ of exact exchange, in one snapshot of PET-MAD's zero-point and 300 K vibrations. The sheet is cut from the 2H crystal, as r²SCAN+rVV10 relaxes that. Its edges are the free sheet's in HSE06, each moved as spin–orbit coupling moves r²SCAN's. The code is our DFT code, but for the crystal, the spin–orbit shifts and the glass's ε∞, which are VASP's.", "check_against_measurements": {"summary": "This method failed its check, against 20 barriers for holes by photoemission on MoS₂ and WS₂ of one or more layers. A change of insulator was 1.31 eV off (root mean square), where 0.5 was allowed and predicting no change gives 1.28. The values were 1.0 eV off, and the worst, one each of TiO₂ and ZnO, 2.5 eV. Three changes of channel on silica were 0.95 eV off, against 0.57. Six conduction edges by internal photoemission were from 0.4 eV too low to 1.4 eV too high. These figures are from before hydrogen was tethered to the anions in the melt. The channel's gap, which the barrier for electrons subtracts, is unchecked, as are the density, the permittivity and the bonds.", "properties": {}}, "caveats": ["The barriers rest on the dipoles of the film's faces, which the potential and the assumed amount of hydrogen set, and the standard errors leave that out. The potential feels no long-range field, and nothing keeps a film unpolarised. So a stack's barriers are for the film's middle, between faces whose own can differ by 2 eV. An insulator that is grown on a sheet may meet it quite differently, and its screening of the sheet's gap isn't included.", "A stack has a gap if r²SCAN gives it over 0.3 eV at its one k-point. The others are averaged in, and the mean is unsound if they are the majority.", "By our own rule, a cell is partly crystallised if its cations' strongest Bragg peak is over half a perfect crystal's. Glassy ones have 0.15 to 0.4 of it, and some lie between.", "The hybrid's gaps of these glasses can miss those of real films by about 2 eV either way. Silica's is 9.9 eV against a measured 8.9 (Afanas'ev and Stesmans, 2000).", "The quick quench leaves defects in some films, such as molecules of water, or silicon with under four anions."], "this_stack": {"electron_barrier_ev": 1.763, "hole_barrier_ev": 0.804, "r2scan_gap_at_one_k_point_ev": 0.54}, "mean_of_all_stacks": {"electron_barrier_ev": 1.684, "hole_barrier_ev": 0.883, "percent_with_a_gap": 62.5}, "partly_crystallised": false, "strongest_bragg_peak_of_the_cations": 0.323, "closest_pair_across_without_hydrogen": {"atoms": "S–N", "angstrom": 1.63}, "hydrogens_on_no_anion": 0, "oxygens_with_two_or_more_hydrogens": 0, "silicons_with_under_four_anions": 8, "quench_ps": 14.1, "structure_from_learned_potential": {"lattice_angstrom": [[11.0, 0.0, 0.0], [-5.5, 9.526, 0.0], [0.0, 0.0, 27.141]], "sites_fractional": [["Mo", 0.1797, 0.6632, 0.0562], ["S", 0.8455, 0.3298, 0.9972], ["S", 0.8456, 0.33, 0.1121], ["Mo", 0.3462, 0.9965, 0.055], ["S", 0.015, 0.6602, 0.9983], ["S", 0.0106, 0.6639, 0.1123], ["Mo", 0.177, 0.1609, 0.053], ["S", 0.8436, 0.8265, 0.9955], ["S", 0.8451, 0.8292, 0.1094], ["Mo", 0.344, 0.4953, 0.0555], ["S", 0.0128, 0.1656, 0.9957], ["S", 0.0108, 0.1609, 0.1105], ["Mo", 0.5125, 0.8283, 0.0557], ["S", 0.179, 0.4974, 0.9982], ["S", 0.1768, 0.4946, 0.1131], ["Mo", 0.5121, 0.3287, 0.0537], ["S", 0.1816, 0.9961, 0.9961], ["S", 0.1766, 0.9955, 0.1109], ["Mo", 0.6762, 0.6596, 0.0533], ["S", 0.3451, 0.3305, 0.9968], ["S", 0.3416, 0.3252, 0.1101], ["Mo", 0.8459, 0.9966, 0.052], ["S", 0.5075, 0.6591, 0.9987], ["S", 0.5134, 0.6612, 0.1127], ["Mo", 0.6793, 0.1641, 0.0544], ["S", 0.3477, 0.8303, 0.9995], ["S", 0.3466, 0.8313, 0.1134], ["Mo", 0.8455, 0.4953, 0.0547], ["S", 0.5121, 0.1617, 0.9969], ["S", 0.5123, 0.1639, 0.1115], ["Mo", 0.013, 0.8285, 0.0527], ["S", 0.6795, 0.4941, 0.9962], ["S", 0.6784, 0.496, 0.1109], ["Mo", 0.0112, 0.3294, 0.0544], ["S", 0.6752, 0.9957, 0.9972], ["S", 0.6838, 0.9988, 0.1107], ["Si", 0.132, 0.1504, 0.6251], ["N", 0.8657, 0.6022, 0.3331], ["N", 0.3436, 0.5251, 0.472], ["N", 0.642, 0.0907, 0.4842], ["N", 0.8283, 0.3567, 0.3122], ["Si", 0.5796, 0.9451, 0.4468], ["Si", 0.0381, 0.4416, 0.4318], ["Si", 0.8468, 0.0588, 0.5734], ["Si", 0.0365, 0.0126, 0.7186], ["N", 0.2576, 0.7504, 0.5431], ["N", 0.1098, 0.7974, 0.3195], ["Si", 0.014, 0.6445, 0.4337], ["N", 0.2495, 0.8645, 0.6658], ["N", 0.7393, 0.3544, 0.6178], ["N", 0.8404, 0.3245, 0.8776], ["Si", 0.8229, 0.1968, 0.4946], ["N", 0.2437, 0.7006, 0.7413], ["N", 0.883, 0.3499, 0.4635], ["Si", 0.1036, 0.8675, 0.6473], ["N", 0.4802, 0.1422, 0.6523], ["N", 0.6901, 0.0781, 0.3065], ["Si", 0.0262, 0.6097, 0.3189], ["Si", 0.7504, 0.3933, 0.4608], ["N", 0.268, 0.5306, 0.3371], ["N", 0.268, 0.1698, 0.5863], ["N", 0.7461, 0.9311, 0.5304], ["Si", 0.0844, 0.2014, 0.4497], ["Si", 0.4166, 0.9856, 0.6822], ["N", 0.0143, 0.082, 0.5764], ["N", 0.1968, 0.501, 0.5413], ["Si", 0.4245, 0.4819, 0.2505], ["N", 0.2573, 0.734, 0.8944], ["Si", 0.1422, 0.2285, 0.2824], ["N", 0.0676, 0.5354, 0.2696], ["Si", 0.7667, 0.4681, 0.7575], ["N", 0.2238, 0.3277, 0.6414], ["Si", 0.9173, 0.6849, 0.7148], ["Si", 0.6969, 0.8204, 0.8915], ["N", 0.3415, 0.0697, 0.3566], ["N", 0.4275, 0.1412, 0.4529], ["Si", 0.7819, 0.664, 0.8077], ["N", 0.9469, 0.1051, 0.7126], ["N", 0.6498, 0.3297, 0.5144], ["N", 0.1124, 0.0234, 0.6632], ["N", 0.7559, 0.0032, 0.6293], ["N", 0.5855, 0.9356, 0.2243], ["Si", 0.422, 0.7875, 0.8736], ["Si", 0.1271, 0.7134, 0.8536], ["N", 0.7891, 0.4719, 0.2211], ["N", 0.2396, 0.2591, 0.3405], ["N", 0.438, 0.012, 0.7444], ["Si", 0.8018, 0.4357, 0.3594], ["N", 0.2355, 0.38, 0.2494], ["Si", 0.7922, 0.6714, 0.4991], ["N", 0.5593, 0.1857, 0.2317], ["N", 0.641, 0.3136, 0.7325], ["Si", 0.4799, 0.8057, 0.2641], ["N", 0.6689, 0.3271, 0.4007], ["N", 0.5269, 0.9982, 0.3947], ["N", 0.8042, 0.0133, 0.8774], ["N", 0.9585, 0.2991, 0.6463], ["N", 0.8442, 0.2348, 0.2369], ["Si", 0.5061, 0.1468, 0.4014], ["N", 0.941, 0.7144, 0.6534], ["N", 0.8992, 0.8457, 0.4775], ["N", 0.1986, 0.8633, 0.814], ["Si", 0.4262, 0.173, 0.5975], ["Si", 0.1519, 0.1041, 0.5364], ["N", 0.477, 0.7816, 0.48], ["Si", 0.1704, 0.5988, 0.5821], ["N", 0.9386, 0.8262, 0.8287], ["N", 0.9698, 0.6499, 0.889], ["N", 0.5296, 0.7343, 0.59], ["N", 0.4166, 0.0572, 0.5529], ["N", 0.113, 0.3983, 0.7339], ["N", 0.4928, 0.404, 0.213], ["Si", 0.6195, 0.3554, 0.224], ["Si", 0.9481, 0.6624, 0.5939], ["Si", 0.8837, 0.7447, 0.8863], ["N", 0.776, 0.5009, 0.8192], ["Si", 0.6769, 0.4233, 0.5704], ["N", 0.0927, 0.0727, 0.2558], ["N", 0.1928, 0.2461, 0.4993], ["Si", 0.8779, 0.4075, 0.2494], ["N", 0.059, 0.804, 0.4118], ["N", 0.5124, 0.5241, 0.3024], ["N", 0.0615, 0.5577, 0.8207], ["N", 0.511, 0.3591, 0.594], ["Si", 0.0889, 0.5428, 0.7588], ["N", 0.4021, 0.885, 0.302], ["Si", 0.2853, 0.7289, 0.68], ["N", 0.0205, 0.2527, 0.3169], ["Si", 0.8196, 0.9434, 0.473], ["N", 0.9673, 0.2222, 0.8139], ["N", 0.1152, 0.0775, 0.4192], ["Si", 0.6588, 0.1132, 0.2425], ["N", 0.6708, 0.1183, 0.8074], ["N", 0.8555, 0.8472, 0.3554], ["Si", 0.5061, 0.6403, 0.454], ["Si", 0.0858, 0.9229, 0.7936], ["Si", 0.2791, 0.4162, 0.5212], ["N", 0.5415, 0.7885, 0.9093], ["Si", 0.2405, 0.8977, 0.5454], ["Si", 0.2382, 0.135, 0.3747], ["N", 0.4465, 0.8428, 0.8173], ["N", 0.119, 0.0954, 0.772], ["N", 0.1078, 0.3407, 0.4154], ["Si", 0.6148, 0.1449, 0.7534], ["Si", 0.6958, 0.8039, 0.3731], ["Si", 0.2812, 0.917, 0.3241], ["N", 0.4671, 0.857, 0.6695], ["Si", 0.1314, 0.4059, 0.6693], ["N", 0.2099, 0.5801, 0.6447], ["N", 0.1692, 0.9748, 0.505], ["N", 0.097, 0.8315, 0.5851], ["N", 0.705, 0.1505, 0.6981], ["N", 0.919, 0.1211, 0.4712], ["N", 0.5529, 0.64, 0.3952], ["N", 0.9916, 0.5316, 0.5845], ["Si", 0.6529, 0.2622, 0.6712], ["N", 0.1401, 0.6086, 0.4566], ["Si", 0.9515, 0.7727, 0.3552], ["Si", 0.8406, 0.1369, 0.6753], ["N", 0.8437, 0.576, 0.4603], ["N", 0.9391, 0.5424, 0.7318], ["Si", 0.5952, 0.774, 0.5341], ["Si", 0.0669, 0.9223, 0.4534], ["N", 0.0197, 0.8534, 0.7356], ["Si", 0.5851, 0.8635, 0.6296], ["N", 0.8373, 0.8242, 0.9349], ["N", 0.6286, 0.6597, 0.4976], ["Si", 0.4577, 0.6014, 0.3407], ["Si", 0.3352, 0.8578, 0.78], ["Si", 0.2222, 0.5246, 0.2719], ["Si", 0.5225, 0.1484, 0.5017], ["N", 0.7053, 0.9075, 0.4245], ["Si", 0.8918, 0.3533, 0.599], ["N", 0.7077, 0.6848, 0.862], ["N", 0.7565, 0.6229, 0.7447], ["Si", 0.8979, 0.4829, 0.8547], ["Si", 0.8244, 0.1944, 0.8419], ["Si", 0.8556, 0.2185, 0.3009], ["Si", 0.0436, 0.2194, 0.7641], ["Si", 0.2795, 0.6441, 0.4968], ["N", 0.3806, 0.6402, 0.2439], ["Si", 0.3569, 0.3673, 0.5938], ["N", 0.9842, 0.5175, 0.3848], ["N", 0.5633, 0.7986, 0.3274], ["N", 0.7945, 0.604, 0.559], ["Si", 0.1613, 0.3588, 0.3563], ["N", 0.8551, 0.2183, 0.5565], ["Si", 0.5561, 0.9531, 0.3383], ["H", 0.5611, 0.9097, 0.1883], ["H", 0.0048, 0.9863, 0.2677], ["H", 0.4218, 0.3366, 0.1882], ["H", 0.1112, 0.0657, 0.2198], ["H", 0.2216, 0.6723, 0.9246], ["H", 0.8381, 0.0534, 0.912], ["H", 0.8947, 0.0314, 0.8601], ["H", 0.5956, 0.0163, 0.818]]}, "structure_after_r2scan": {"lattice_angstrom": [[11.0, 0.0, 0.0], [-5.5, 9.526, 0.0], [0.0, 0.0, 27.141]], "sites_fractional": [["Mo", 0.1915, 0.641, 0.0544], ["S", 0.8578, 0.3077, 0.9953], ["S", 0.8576, 0.3084, 0.111], ["Mo", 0.3577, 0.9745, 0.0528], ["S", 0.0273, 0.6381, 0.9958], ["S", 0.0232, 0.6422, 0.1107], ["Mo", 0.1892, 0.139, 0.0516], ["S", 0.851, 0.8082, 0.9954], ["S", 0.8588, 0.8079, 0.1083], ["Mo", 0.3569, 0.4736, 0.054], ["S", 0.0238, 0.1429, 0.9945], ["S", 0.0253, 0.141, 0.1104], ["Mo", 0.5253, 0.8065, 0.0546], ["S", 0.1914, 0.475, 0.9962], ["S", 0.1897, 0.4732, 0.1116], ["Mo", 0.5242, 0.3068, 0.052], ["S", 0.193, 0.9741, 0.9936], ["S", 0.1888, 0.9727, 0.1095], ["Mo", 0.6874, 0.6371, 0.0532], ["S", 0.357, 0.3085, 0.9949], ["S", 0.355, 0.3031, 0.1092], ["Mo", 0.8583, 0.9779, 0.0525], ["S", 0.5218, 0.6382, 0.997], ["S", 0.5241, 0.6388, 0.1123], ["Mo", 0.6908, 0.1423, 0.0531], ["S", 0.3612, 0.8073, 0.9977], ["S", 0.3579, 0.8092, 0.1119], ["Mo", 0.858, 0.474, 0.0529], ["S", 0.5246, 0.1404, 0.9947], ["S", 0.5232, 0.1411, 0.11], ["Mo", 0.0257, 0.8071, 0.0508], ["S", 0.6915, 0.4739, 0.9945], ["S", 0.6902, 0.4716, 0.1101], ["Mo", 0.0238, 0.3076, 0.0533], ["S", 0.6887, 0.9746, 0.9962], ["S", 0.6938, 0.9771, 0.1105], ["Si", 0.1204, 0.1519, 0.6252], ["N", 0.8744, 0.61, 0.3303], ["N", 0.3393, 0.5316, 0.4739], ["N", 0.6265, 0.1044, 0.4797], ["N", 0.8421, 0.3583, 0.3137], ["Si", 0.5728, 0.9512, 0.4459], ["Si", 0.0341, 0.4507, 0.4343], ["Si", 0.8369, 0.0643, 0.573], ["Si", 0.0261, 0.0149, 0.7187], ["N", 0.2529, 0.7571, 0.5445], ["N", 0.1164, 0.811, 0.3182], ["Si", 0.0121, 0.6544, 0.4333], ["N", 0.2394, 0.8657, 0.6651], ["N", 0.7285, 0.3581, 0.616], ["N", 0.8302, 0.3293, 0.8803], ["Si", 0.8108, 0.2029, 0.494], ["N", 0.2351, 0.7033, 0.7417], ["N", 0.8772, 0.3597, 0.4652], ["Si", 0.0933, 0.8698, 0.6473], ["N", 0.4718, 0.1421, 0.6496], ["N", 0.6982, 0.0826, 0.3088], ["Si", 0.039, 0.6269, 0.3165], ["Si", 0.7471, 0.4047, 0.4587], ["N", 0.2746, 0.5381, 0.3401], ["N", 0.257, 0.1693, 0.5868], ["N", 0.7345, 0.9408, 0.5289], ["Si", 0.0769, 0.2052, 0.4504], ["Si", 0.4065, 0.9878, 0.6816], ["N", 0.004, 0.0861, 0.5759], ["N", 0.1872, 0.5066, 0.5415], ["Si", 0.4377, 0.4879, 0.253], ["N", 0.2483, 0.7355, 0.8935], ["Si", 0.1725, 0.2329, 0.2949], ["N", 0.0784, 0.5397, 0.271], ["Si", 0.7562, 0.4701, 0.7566], ["N", 0.2137, 0.3299, 0.6408], ["Si", 0.9074, 0.688, 0.7147], ["Si", 0.6826, 0.8142, 0.8917], ["N", 0.3564, 0.0891, 0.3539], ["N", 0.415, 0.1687, 0.4409], ["Si", 0.7704, 0.6631, 0.8076], ["N", 0.9368, 0.1078, 0.7125], ["N", 0.6345, 0.3411, 0.5099], ["N", 0.1008, 0.0251, 0.6633], ["N", 0.7469, 0.0063, 0.6289], ["N", 0.5929, 0.9398, 0.2253], ["Si", 0.4127, 0.7882, 0.873], ["Si", 0.1183, 0.715, 0.853], ["N", 0.8056, 0.4757, 0.2229], ["N", 0.2628, 0.2767, 0.3549], ["N", 0.4286, 0.0158, 0.7437], ["Si", 0.8117, 0.4439, 0.3574], ["N", 0.2513, 0.3788, 0.2565], ["Si", 0.786, 0.6788, 0.4985], ["N", 0.5733, 0.1927, 0.2335], ["N", 0.63, 0.3174, 0.7307], ["Si", 0.4794, 0.8097, 0.2636], ["N", 0.6733, 0.335, 0.3978], ["N", 0.5219, 0.0033, 0.3937], ["N", 0.7902, 0.9992, 0.8751], ["N", 0.9492, 0.3014, 0.6452], ["N", 0.8579, 0.2354, 0.2396], ["Si", 0.5139, 0.1592, 0.3934], ["N", 0.93, 0.7176, 0.6532], ["N", 0.892, 0.8533, 0.4779], ["N", 0.1891, 0.866, 0.8139], ["Si", 0.4185, 0.1759, 0.5954], ["Si", 0.1415, 0.1054, 0.5363], ["N", 0.4715, 0.7883, 0.4799], ["Si", 0.1616, 0.6035, 0.5828], ["N", 0.9265, 0.8258, 0.8281], ["N", 0.9619, 0.652, 0.8889], ["N", 0.5233, 0.7393, 0.5895], ["N", 0.4073, 0.0684, 0.5471], ["N", 0.1027, 0.4001, 0.7337], ["N", 0.5087, 0.4125, 0.2149], ["Si", 0.6351, 0.3625, 0.2252], ["Si", 0.9379, 0.6662, 0.5938], ["Si", 0.875, 0.7442, 0.8856], ["N", 0.7671, 0.5018, 0.8184], ["Si", 0.6664, 0.4285, 0.5686], ["N", 0.1412, 0.0753, 0.2718], ["N", 0.1865, 0.2508, 0.5005], ["Si", 0.8919, 0.4084, 0.2514], ["N", 0.0558, 0.8124, 0.4108], ["N", 0.5273, 0.5379, 0.3042], ["N", 0.0506, 0.5591, 0.8202], ["N", 0.5001, 0.3615, 0.5922], ["Si", 0.079, 0.5451, 0.7585], ["N", 0.4053, 0.8975, 0.2989], ["Si", 0.2759, 0.7313, 0.6804], ["N", 0.0362, 0.2529, 0.3218], ["Si", 0.8126, 0.9512, 0.4727], ["N", 0.9548, 0.2273, 0.8135], ["N", 0.1134, 0.085, 0.4214], ["Si", 0.6711, 0.1176, 0.2444], ["N", 0.661, 0.1277, 0.8071], ["N", 0.8527, 0.8502, 0.3557], ["Si", 0.5005, 0.6444, 0.4545], ["Si", 0.0748, 0.9239, 0.7939], ["Si", 0.2698, 0.4209, 0.5225], ["N", 0.5258, 0.7791, 0.9092], ["Si", 0.2296, 0.9001, 0.5449], ["Si", 0.2819, 0.1613, 0.3945], ["N", 0.4392, 0.8481, 0.8174], ["N", 0.1052, 0.0962, 0.7727], ["N", 0.1041, 0.3508, 0.4193], ["Si", 0.6045, 0.1498, 0.7527], ["Si", 0.6945, 0.8103, 0.3737], ["Si", 0.2869, 0.9434, 0.3173], ["N", 0.4573, 0.8594, 0.6691], ["Si", 0.1213, 0.4082, 0.6694], ["N", 0.2001, 0.5827, 0.645], ["N", 0.1631, 0.9781, 0.5039], ["N", 0.0866, 0.8358, 0.5848], ["N", 0.6959, 0.1544, 0.6974], ["N", 0.9101, 0.129, 0.4712], ["N", 0.5532, 0.6461, 0.3966], ["N", 0.9829, 0.5366, 0.5847], ["Si", 0.6431, 0.2651, 0.6697], ["N", 0.1383, 0.6201, 0.4572], ["Si", 0.9536, 0.7805, 0.3535], ["Si", 0.8312, 0.14, 0.6748], ["N", 0.839, 0.5866, 0.4588], ["N", 0.9293, 0.5451, 0.7311], ["Si", 0.5875, 0.7806, 0.5337], ["Si", 0.0581, 0.9285, 0.4524], ["N", 0.0105, 0.8561, 0.7355], ["Si", 0.5763, 0.8668, 0.6297], ["N", 0.8306, 0.8147, 0.9363], ["N", 0.6229, 0.6672, 0.4982], ["Si", 0.4619, 0.6078, 0.3417], ["Si", 0.3267, 0.8614, 0.78], ["Si", 0.2301, 0.5232, 0.2751], ["Si", 0.5064, 0.1643, 0.496], ["N", 0.7006, 0.9165, 0.4239], ["Si", 0.882, 0.3576, 0.5985], ["N", 0.6974, 0.6818, 0.8624], ["N", 0.7462, 0.6256, 0.7444], ["Si", 0.8883, 0.4852, 0.855], ["Si", 0.8152, 0.2074, 0.841], ["Si", 0.87, 0.2186, 0.304], ["Si", 0.0321, 0.221, 0.7644], ["Si", 0.2747, 0.6509, 0.4978], ["N", 0.3852, 0.6406, 0.2452], ["Si", 0.3439, 0.3647, 0.5936], ["N", 0.9834, 0.5255, 0.3868], ["N", 0.5599, 0.8027, 0.3283], ["N", 0.7863, 0.6082, 0.5579], ["Si", 0.1732, 0.3682, 0.3628], ["N", 0.8413, 0.2214, 0.5561], ["Si", 0.5544, 0.9577, 0.3375], ["H", 0.6, 0.9149, 0.19], ["H", 0.0429, 0.9953, 0.2792], ["H", 0.4363, 0.3446, 0.1904], ["H", 0.1613, 0.0727, 0.2355], ["H", 0.2112, 0.6708, 0.923], ["H", 0.8467, 0.048, 0.906], ["H", 0.8664, 0.0116, 0.8506], ["H", 0.5887, 0.0254, 0.818]]}, "definitions": "The barrier for holes is the channel's valence edge less the insulator's, and that for electrons is the insulator's conduction edge less the channel's. By our own rule, the glass's valence edge passes over one filled level for every 20 anions, which in oxides usually puts it 0.2 to 0.7 eV under the highest, and with nitrogen can put it further. Its conduction edge passes over up to as many empty levels that are spread over fewer than ten atoms.", "run_times": ["r²SCAN and HSE06 on the channel in our DFT code, 2 runs (3 to 12 atoms): 8 to 30 s each on 16 vCPUs (AMD EPYC, Intel Xeon).", "melt, quench and vibrations of the glass with PET-MAD, 6 runs (133 atoms): 1,193 to 2,616 s each on 4 vCPUs (AMD EPYC, Intel Xeon).", "r²SCAN relaxation of the glass in our DFT code, 4 runs (133 atoms): 79 to 290 s each on 16 vCPUs (AMD EPYC, Intel Xeon).", "levels of the glass in our DFT code, once with HSE06 and twice with dielectric-dependent PBE0, 4 runs (133 atoms): 159 to 554 s each on 16 vCPUs (AMD EPYC).", "r²SCAN relaxation of the glass in our DFT code, with no result, 2 runs: 426 to 489 s each on 16 vCPUs (AMD EPYC, Intel Xeon).", "melt and quench of the film with PET-MAD, 16 runs (160 atoms): 2,621 to 3,256 s each on 4 vCPUs (AMD EPYC).", "relaxation of the sheet on the film with PET-MAD and D3, 16 runs (196 atoms): 374 to 828 s each on 4 vCPUs (AMD EPYC, Intel Xeon).", "r²SCAN+rVV10 relaxation of the stack in our DFT code, 16 runs (196 atoms): 67 to 146 s each on 16 vCPUs (AMD EPYC)."]}